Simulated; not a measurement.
{"formula": "Cs6U5O12(AsO4)4", "space_group": "P-1", "property": "Bader charges", "method": {"name": "r²SCAN, with Bader's analysis of the density", "program": "our DFT code", "known_error": "In our tests on over 100 crystals, our DFT code's and VASP's mean charges of an element differed by 0.01 e in the median, and by about 0.3 e at most, in perchlorates, where our DFT code's match a calculation with all the electrons."}, "notes": ["Sites are numbered by element in the order of the structure's list, and are given only where an element's atoms differ by 0.05 e or more.", "A Bader charge is not an oxidation state: in a salt it's usually smaller, and in an alloy it also counts how the atoms share the space.", "Our own script averages the atoms' charges, and gives any maximum of the density on a bond between two like atoms of a non-metal or metalloid to those atoms.", "The values leave out spin–orbit coupling.", "The remaining notes are on the crystal's structure and ground state.", "Where empty 5f levels set the gap, that in r²SCAN can be far narrower than a hybrid functional's, and we haven't tested it against measurement.", "With spin–orbit coupling a gap in r²SCAN is usually too narrow, so it needn't be nearer the real one than the gap without."], "caution": "The crystal's structure or ground state is in some doubt; see the notes after the results.", "structure": {"cell": {"a": 7.831, "b": 9.364, "c": 11.99, "alpha": 75.54, "beta": 73.59, "gamma": 86.7}, "sites": [["Cs", "2i", 0.3787, 0.2989, 0.0297], ["Cs", "2i", 0.4358, 0.3747, 0.3718], ["Cs", "2i", 0.4925, 0.1233, 0.7336], ["U", "1a", 0, 0, 0], ["U", "2i", 0.0116, 0.6239, 0.2216], ["U", "2i", 0.0493, 0.0161, 0.6557], ["As", "2i", 0.105, 0.6888, 0.5069], ["As", "2i", 0.1358, 0.6769, 0.8845], ["O", "2i", 0.0151, 0.4332, 0.1317], ["O", "2i", 0.0235, 0.7225, 0.3838], ["O", "2i", 0.0259, 0.7427, 0.0083], ["O", "2i", 0.0363, 0.424, 0.3763], ["O", "2i", 0.04, 0.1179, 0.8116], ["O", "2i", 0.0755, 0.8675, 0.5215], ["O", "2i", 0.1688, 0.8329, 0.7701], ["O", "2i", 0.1737, 0.0562, 0.265], ["O", "2i", 0.228, 0.391, 0.7327], ["O", "2i", 0.2385, 0.0153, 0.9814], ["O", "2i", 0.2524, 0.6339, 0.1765], ["O", "2i", 0.2724, 0.0844, 0.5733], ["O", "2i", 0.315, 0.6406, 0.4766], ["O", "2i", 0.3292, 0.6023, 0.891]], "relaxed_in": "r²SCAN", "starting_structure": "a measured one from the Crystallography Open Database"}, "values": {"mean_charges_e": {"Cs": 0.91, "U": 3.07, "As": 2.81, "O": -1.14}, "charges_of_unlike_sites_e": {"U1": 3.02, "U2": 3.09, "U3": 3.07, "O1": -1.23, "O2": -1.25, "O3": -1.26, "O4": -1.22, "O5": -1.17, "O6": -1.25, "O7": -1.25, "O8": -0.99, "O9": -0.97, "O10": -1.01, "O11": -0.98, "O12": -0.98, "O13": -1.23, "O14": -1.24}, "mean_basin_volumes_Å3": {"Cs": 37.3, "U": 14.5, "As": 8.0, "O": 16.9}}, "ground_state": {"method": "r²SCAN", "program": "our DFT code", "energy_above_hull_meV_per_atom": 0, "magnetic_order": "none"}, "notes_on_the_results": {"notes": ["The remaining notes are on the crystal's structure and ground state.", "The ground state's band edges weren't searched for again with spin–orbit coupling, so its gap with that may be too wide."]}, "run_times": {"this_property": ["Our DFT code, r²SCAN single point with Bader charges (43 atoms, 60 k-points): 68 s on 16 vCPUs (AMD EPYC)."]}}